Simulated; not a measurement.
{"film": "amorphous In–Ga–Zn oxide (In:Ga:Zn = 2:2:1)", "defect": "one added H", "method": "Plane-wave PAW DFT in VASP 6.6.1, with the potentials In_d, Ga_d_GW, Zn, O and H, at 450 eV, in a periodic amorphous cell of about 72 metal atoms, made self-consistent at the one k-point (¼, ¼, ¼). Each run begins with a rough one in PBEsol, which in a charged cell gives a BRMIX warning, as it starts from neutral atoms. Every run is a single point at a structure that r²SCAN relaxed in our DFT code, in a cell that a learned potential had quenched. A defect's structure is a minimum from a search about one site. It needn't be the lowest there, nor its charge the stable one. The cell has one defect for about 100 O, and a uniform background cancels any charge. Its O are matched to the perfect film's by the least movement, which also names any vacant site, and a distance from the defect is from the nearest of that site and its H. r²SCAN and LAK are meta-GGAs, and HSE06 is a screened hybrid. A quadrupole coupling, as NMR sees it, is C_Q = eQV_zz/h, where V_zz is the largest principal value in size of the electric field gradient at the nucleus, with the atoms at rest and no spin. η is that tensor's asymmetry, from 0 to 1, and near 1 the sign of C_Q means little. Q is 2.85783 for ²H, −25.58 for ¹⁷O, 772 for ¹¹⁵In, 107 for ⁷¹Ga and 122 for ⁶⁷Zn, in mb (Pyykkö, Mol. Phys. 116, 1328, 2018), the last good to 8%. The cores are frozen, so their polarisation is left out. The atoms described are any H, any hydroxyl's O, the nearest metal to any H on metal and, where electrons are trapped, the nearby metal or pair of metals whose spheres gain most s electrons in r²SCAN. Beside an H, those must also match the metals that hold the electrons in our DFT code. If that leaves no O or no metal, the most changed one is added, which is that within 4 Å whose 1s level the defect moves most, up or down. In, Ga and Zn count as bonded to O within 2.65, 2.35 and 2.5 Å, and to H within 2.45, 2.2 and 2.25, and H to O within 1.3.", "film's_making": "The film is modelled by 8 cubic, periodic and stoichiometric cells of 168 atoms, with no surface and no hydrogen of their own. A learned potential cooled each from a melt, at 10 K/ps from 1,900 to 700 K, at no pressure. r²SCAN relaxed the cells to zero pressure, though a cube keeps a shear stress of about 1 GPa, and aged them: it put a vacancy (neutral, and +2) or a proton at each O, or a hydride beside each metal atom, relaxed, undid that and relaxed again, and kept any form that was over 0.04 eV lower with no O–O or metal–metal bond. A wider search can still find lower ones. A sputtered or ALD film isn't made so, and its structure may differ.", "known_errors": "Against PySCF's r²SCAN with all electrons in 11 small molecules, the gradients at In, Ga and Zn were on average 10 to 12% too small with the usual potentials, and 2 to 4% with semicore ones, which free the next s and p shells. With either they were about 4% too small at O, and 3% too large at H. In four cells of amorphous InGaZnO₄, semicore potentials raised In's by 10%, Ga's by 9% and Zn's by 4%. No value here is corrected for that. In five defects' cells with the usual potentials, a cutoff of 600 eV or four k-points moved an element's in r²SCAN by under 1% on average. No larger cell was tried, and no second code has repeated a film.", "lab_check": "Against seven measured couplings of Zn, Ga and O in crystalline oxides and hydroxides, r²SCAN's median miss was 20%, which misses our bar of 15%, LAK's 20% and HSE06's 18%. r²SCAN's were 20 to 26% too small at three Ga, 43% at the one Zn, and up to 17% too large at three O. With semicore potentials, which we tried afterwards, its median miss was 18%. We found none at In or H, or in a film.", "series": "Quadrupole couplings: added H atoms in amorphous In–Ga–Zn oxide (In:Ga:Zn = 2:2:1)", "cell": {"name": "cell 8, site 164", "atoms_with_no_defect": "In28 Ga28 Zn14 O98", "side_Å": 12.98, "film's_density_g/cm³": 5.88}, "charge": "−1", "hydrogen_is": "a hydroxyl", "atoms_within_4_Å_of_the_defect_or_described_below,_by_their_numbers_in_this_cell,_xyz_in_Å": "H 168: 0.00 0.00 0.00; O 146: 0.35 0.91 0.16; O 164: -0.11 -1.38 -1.06; Zn 68: 0.16 1.74 -1.75; O 108: 1.05 -1.29 1.85; Ga 34: 2.40 0.71 0.07; O 77: -1.98 -0.48 1.89; O 137: 2.50 -0.93 -0.83; In 19: 1.34 -2.48 0.15; Zn 69: 0.43 2.02 1.95; In 1: -2.80 0.90 0.24; Zn 63: 1.26 -0.95 -2.50; Ga 53: -0.67 -1.71 2.31; Ga 33: -1.68 -1.73 -1.94; O 140: 2.25 2.03 -1.19; O 98: 2.31 1.37 1.90; O 92: -3.09 -0.73 -1.20; O 138: -1.65 1.48 -2.69; O 119: 1.07 0.87 -3.33; O 148: -0.77 -3.28 1.32; In 2: -1.37 3.43 0.07; Zn 64: 2.26 -0.32 2.97; O 90: 0.51 3.76 1.08; O 103: -0.95 -1.23 -3.66", "about_this_form": ["Its H is bonded as at charge +1, and metals nearby trap the two further electrons. Except in Ga-rich films with no In, such forms nearly always lie over their site's form at +1 in HSE06, even with the Fermi level at the conduction edge."], "nuclei": [{"nucleus": "²H of atom 168", "is": "a hydroxyl's H", "neighbours_(and_how_many_O_each_metal_has)": "nearest O at 0.992 and 1.74 Å; its O has Ga at 2.06 Å (5 O), Zn at 2.09 Å (5 O), Zn at 2.10 Å (4 O)", "C_Q_MHz": {"r²SCAN": 0.217, "LAK": 0.216, "HSE06": 0.219}, "η": {"r²SCAN": 0.05, "LAK": 0.05, "HSE06": 0.05}}, {"nucleus": "¹⁷O of atom 146", "is": "a hydroxyl's O", "neighbours_(and_how_many_O_each_metal_has)": "Ga at 2.06 Å (5 O), Zn at 2.09 Å (5 O), Zn at 2.10 Å (4 O); H at 0.992 Å", "from_the_defect_Å": 0.99, "in_the_perfect_film": "Zn at 2.02 Å (4 O), In at 2.11 Å (5 O), Zn at 2.14 Å (5 O), In at 2.19 Å (6 O)", "moved_from_there_Å": 1.65, "in_the_perfect_film_in_r²SCAN": {"C_Q_MHz": 1.39, "η": 0.66}, "C_Q_MHz": {"r²SCAN": -4.39, "LAK": -4.67, "HSE06": -4.45}, "η": {"r²SCAN": 0.3, "LAK": 0.29, "HSE06": 0.3}}, {"nucleus": "¹¹⁵In of atom 2", "is": "a metal with a share of the trapped electrons", "neighbours": "O at 2.11, 2.17 and 2.19 Å; nearest metal In at 2.91 Å", "from_the_defect_Å": 3.69, "in_the_perfect_film": "O at 2.07, 2.11, 2.13, 2.19, 2.37 and 2.49 Å; nearest metal Zn at 2.98 Å", "moved_from_there_Å": 0.6, "s_electrons_gained_in_r²SCAN": 0.14, "in_the_perfect_film_in_r²SCAN": {"C_Q_MHz": -283, "η": 0.13}, "C_Q_MHz": {"r²SCAN": 266, "LAK": 271, "HSE06": 282}, "η": {"r²SCAN": 0.34, "LAK": 0.36, "HSE06": 0.33}}, {"nucleus": "¹¹⁵In of atom 1", "is": "a metal with a share of the trapped electrons", "neighbours": "O at 2.15, 2.17, 2.19 and 2.30 Å; nearest metal In at 2.91 Å", "from_the_defect_Å": 2.95, "in_the_perfect_film": "O at 2.11, 2.12, 2.12, 2.16 and 2.18 Å; nearest metal Ga at 3.04 Å", "moved_from_there_Å": 0.27, "s_electrons_gained_in_r²SCAN": 0.1, "in_the_perfect_film_in_r²SCAN": {"C_Q_MHz": -108, "η": 0.74}, "C_Q_MHz": {"r²SCAN": 122, "LAK": 126, "HSE06": 130}, "η": {"r²SCAN": 0.31, "LAK": 0.49, "HSE06": 0.37}}], "other_atoms_within_4_Å": {"columns": "the atom (and its neighbours), its distance from the defect in Å, C_Q in MHz in the perfect film in r²SCAN, the same here in r²SCAN, LAK and HSE06, and η here in r²SCAN", "rows": ["O 164 (InGaZn) 1.74 -3.01 -3.06 -2.85 -3.25 0.70", "Zn 68 (5 O) 2.47 -21.9 11.0 11.3 11.1 0.20", "O 108 (InGaZn) 2.49 4.15 5.00 4.66 5.18 0.17", "Ga 34 (5 O, was 4 O) 2.50 22.9 10.9 11.3 11.5 0.94", "O 77 (InGa2) 2.78 5.32 5.52 5.15 5.74 0.25", "O 137 (In2GaZn) 2.80 -3.13 2.80 2.73 2.88 0.69", "In 19 (6 O) 2.82 186 201 199 209 0.43", "Zn 69 (4 O) 2.84 -11.9 20.8 21.2 21.2 0.55", "Zn 63 (4 O) 2.95 16.7 13.0 13.4 13.4 0.16", "Ga 53 (4 O) 2.95 -9.7 -10.5 -10.5 -10.9 0.73", "Ga 33 (4 O) 3.10 -14.6 -12.8 -12.8 -13.4 0.59", "O 140 (In2GaZn) 3.26 2.50 3.30 3.10 3.44 0.84", "O 98 (InGaZn2) 3.29 -3.49 -3.27 -3.18 -3.40 0.39", "O 92 (InGa2) 3.39 6.32 6.44 6.03 6.67 0.15", "O 138 (InGaZn) 3.48 5.08 5.36 5.07 5.52 0.62", "O 119 (In2Zn2) 3.61 3.11 1.83 1.65 1.98 0.17", "O 148 (In2GaZn) 3.62 5.83 5.73 5.29 5.99 0.62", "Zn 64 (4 O) 3.74 17.4 -16.4 -16.5 -17.1 0.72", "O 90 (In2GaZn) 3.95 1.29 -2.76 -2.60 -2.84 0.61", "O 103 (InGa2) 3.98 5.32 4.73 4.49 4.90 0.57"]}, "run_times": ["r²SCAN ground state, with core levels and field gradients, in VASP, 2 runs (168 to 169 atoms): 729 to 837 s each on 16 vCPUs (AMD EPYC).", "LAK ground state, with core levels and field gradients, in VASP (169 atoms): 1,104 s on 16 vCPUs (Intel Xeon).", "HSE06 ground state, with core levels and field gradients, in VASP (169 atoms): 3,742 s on 16 vCPUs (Intel Xeon)."]}